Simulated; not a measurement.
{"formula": "CuAuAl2Te4", "space_group": "Pmn2_1", "property": "orbital make-up of the electronic states", "method": {"name": "r²SCAN+rVV10, with Löwdin's projections of the states", "program": "our DFT code", "known_error": "In our tests on 61 crystals, our DFT code and VASP agreed within 0.05 eV on a centre and 1 point on a share nine times in ten, but another choice of orbitals often changes a share by 10 to 60% of itself, and typically moves a centre by 0.1 eV, or by 0.3 for an early metal's d and 0.7 for a metal's p."}, "notes": ["Our DFT code projects the states on free atoms' orbitals, made orthogonal by Löwdin's method, and our own script averages over energy, so counts and shares are approximate.", "A shell's centre is the mean energy of the middle 80% of its filled states, over all its element's atoms, and its marks are the means around their 10% and 90% points. Its count includes its share of the bonds, so a formally empty shell has one too.", "Energies are from the valence-band top, and states are counted down to −12 eV, or −17 for Al 3p, Te 5s and Te 5p. A shell may have gaps between its marks, so its centre is a mean and needn't be a level. Weight in a distant band can pull a mark far out, and the centre too.", "The shares of the highest filled and the lowest empty state are means over any states that are degenerate with them. Those within 0.3 eV can differ, since a flatter band nearby can outweigh that state.", "These states are calculated without spin–orbit coupling, which would split Au 5d and Te 5p.", "The remaining notes are on the crystal's structure and ground state.", "r²SCAN+rVV10 puts Cu's and Ag's filled d levels too high, so such a compound's gap is typically 0.6 to 1.1 eV too narrow, and can close.", "With spin–orbit coupling a gap in r²SCAN+rVV10 is usually too narrow, so it needn't be nearer the real one than the gap without."], "caution": "Some of these results are doubtful; see the notes after them.", "structure": {"cell": {"a": 8.511, "b": 7.453, "c": 7.118}, "sites": [["Cu", "2a", 0, 0.1782, 0], ["Au", "2a", 0, 0.8231, 0.4884], ["Al", "4b", 0.2493, 0.3393, 0.5106], ["Te", "2a", 0, 0.1682, 0.6412], ["Te", "2a", 0, 0.8488, 0.1133], ["Te", "4b", 0.24, 0.3331, 0.14]], "relaxed_in": "r²SCAN+rVV10", "starting_structure": "a calculated one from the Alexandria database"}, "values": {"filled_shells": {"Cu 3d": {"electrons_per_atom": 9.8, "centre_eV": -2.31, "lower_mark_eV": -3.6, "upper_mark_eV": -1.2}, "Au 5d": {"electrons_per_atom": 9.8, "centre_eV": -3.96, "lower_mark_eV": -5.1, "upper_mark_eV": -1.8}, "Al 3p": {"electrons_per_atom": 1.8, "centre_eV": null, "lower_mark_eV": null, "upper_mark_eV": -1.9}, "Te 5s": {"electrons_per_atom": 1.7, "centre_eV": -12.05, "lower_mark_eV": -12.6, "upper_mark_eV": -8.2}, "Te 5p": {"electrons_per_atom": 4.5, "centre_eV": -3.54, "lower_mark_eV": -6.0, "upper_mark_eV": -1.0}}, "shares_within_0.3_eV_of_the_valence_band_top_percent": {"Te 5p": 67, "Cu 3d": 17, "Au 5d": 10, "Al 3p": 2, "Te 5s": 1, "the rest": 3}, "shares_within_0.3_eV_of_the_conduction_band_bottom_percent": {"Al 3p": 26, "Te 5p": 16, "Te 5s": 14, "Au 5d": 1, "Cu 3d": 1, "the rest": 41}, "shares_of_the_highest_filled_state_percent": {"Te 5p": 71, "Cu 3d": 16, "Au 5d": 10, "the rest": 3}, "shares_of_the_lowest_empty_state_percent": {"Te 5s": 26, "Te 5p": 9, "Al 3p": 6, "Au 5d": 1, "Cu 3d": 1, "the rest": 57}}, "ground_state": {"method": "r²SCAN+rVV10", "program": "our DFT code", "energy_above_hull_meV_per_atom": 35, "magnetic_order": "none"}, "notes_on_the_results": {"notes": ["Part of Al 3p lies far down, among the s bands, which pull its lower mark down to −12.1 eV, and can pull its centre too, which comes out at −5.55 eV, so neither is given as a value.", "The rest of the states lies in shells that aren't named, such as most elements' outer s, or in no orbital, as between the atoms. At the conduction-band bottom it is so large that the named shells are a poor description. Most metals' empty p shells aren't projected on, so their neighbours' counts and shares take in part of that weight."]}, "run_times": {"this_property": ["Our DFT code, r²SCAN+rVV10 single point with density of states (16 atoms, 48 k-points, 448-point k-mesh for the density of states): 78 s on 16 vCPUs (AMD EPYC)."]}}